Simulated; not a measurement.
{"series": "Loss of OtBu from Te(OtBu)Z as a radical, in the gas", "what_changes": "the ligand Z, which stays", "about": "These values are gathered from the members' own records, and the series may have further members that aren't given here. A pair of members is compared in the methods that have both. The methods disagree on it if two put it in opposite orders, each by more than any stated margin, and it's otherwise too close to tell if one is within that margin. Signs are counted likewise. A percentage is null where the mean size is within the margin. Agreement between methods doesn't show that they're right.", "quantities": [{"quantity": "the reaction's enthalpy at 298 K, in kJ/mol", "methods_and_checks": ["Single points, in Gaussian bases, on PBE0-D3(BJ) structures, with shared vibrational and spin–orbit terms. CCSD(T) is in a triple-zeta basis, with MP2's correction to quadruple zeta. A member may never have been made. The check that follows covers only the members that are marked as within it. On 36 measured main-group bond enthalpies (nearly all to H, halogens or alkyls, and none of them to Ga or In), ωB97M-V is off by a mean of 10 kJ/mol (3.1%), and passes the marks that were set beforehand."], "members": [{"member": "TeH(OtBu) (Z = H)", "note": "TeH has a degenerate ground state, whose spin–orbit lowering (about 22 kJ/mol to first order) is treated only roughly, and may be missed in part or wholly. Every method shares that error.", "ωB97M-V": 200.1, "PBE0-D3(BJ)": 195.5, "r²SCAN-D4": 189.4, "ωB97M(2)": 213.2, "CCSD(T)": 211.9}, {"member": "TeMe(OtBu) (Z = Me)", "note": "TeMe has a degenerate ground state, whose spin–orbit lowering (about 22 kJ/mol to first order) is treated only roughly, and may be missed in part or wholly. Every method shares that error.", "ωB97M-V": 211.5, "PBE0-D3(BJ)": 205.1, "r²SCAN-D4": 199.6, "ωB97M(2)": 224.7, "CCSD(T)": 223.5}, {"member": "TeCl(OtBu) (Z = Cl)", "note": "TeCl has a degenerate ground state, whose spin–orbit lowering (about 22 kJ/mol to first order) is treated only roughly, and may be missed in part or wholly. Every method shares that error.", "ωB97M-V": 220.9, "PBE0-D3(BJ)": 215.6, "r²SCAN-D4": 212.6, "ωB97M(2)": 235.8, "CCSD(T)": 233.7}, {"member": "Te(OtBu)2 (Z = OtBu, tert-butoxo)", "ωB97M-V": 239.1, "PBE0-D3(BJ)": 229.8, "r²SCAN-D4": 225.5, "ωB97M(2)": 251.1, "CCSD(T)": 250.6}], "agreement": {"margin": 4.0, "all methods": {"on_each_member's_sign": {"agree": 4, "disagree": 0}, "on_each_pair's_order": {"agree": 6, "disagree": 0}}, "PBE0-D3(BJ) against ωB97M-V": {"on_each_member's_sign": {"agree": 4, "disagree": 0}, "on_each_pair's_order": {"agree": 6, "disagree": 0}, "mean_difference": -6.4, "mean_absolute_difference_as_percent_of_the_mean_size": 2.9, "mean_absolute_difference_in_changes_between_members_as_percent_of_their_mean_size": 12.0}, "r²SCAN-D4 against ωB97M-V": {"on_each_member's_sign": {"agree": 4, "disagree": 0}, "on_each_pair's_order": {"agree": 6, "disagree": 0}, "mean_difference": -11.1, "mean_absolute_difference_as_percent_of_the_mean_size": 5.1, "mean_absolute_difference_in_changes_between_members_as_percent_of_their_mean_size": 13.5}, "ωB97M(2) against ωB97M-V": {"on_each_member's_sign": {"agree": 4, "disagree": 0}, "on_each_pair's_order": {"agree": 6, "disagree": 0}, "mean_difference": 13.3, "mean_absolute_difference_as_percent_of_the_mean_size": 6.1, "mean_absolute_difference_in_changes_between_members_as_percent_of_their_mean_size": 7.0}, "CCSD(T) against ωB97M-V": {"on_each_member's_sign": {"agree": 4, "disagree": 0}, "on_each_pair's_order": {"agree": 6, "disagree": 0}, "mean_difference": 12.0, "mean_absolute_difference_as_percent_of_the_mean_size": 5.5, "mean_absolute_difference_in_changes_between_members_as_percent_of_their_mean_size": 3.2}}}, {"quantity": "the length of the bond that breaks, in Å", "methods_and_checks": ["Relaxed in PBE0-D3(BJ), in the DFT code. On 33 measured gas-phase bond lengths, PBE0-D3(BJ) is off by a mean of 0.009 Å (0.5%), and passes the marks that were set beforehand."], "members": [{"member": "TeH(OtBu) (Z = H)", "PBE0-D3(BJ)": 1.958}, {"member": "TeMe(OtBu) (Z = Me)", "PBE0-D3(BJ)": 1.962}, {"member": "TeCl(OtBu) (Z = Cl)", "PBE0-D3(BJ)": 1.932}, {"member": "Te(OtBu)2 (Z = OtBu, tert-butoxo)", "PBE0-D3(BJ)": 1.945}]}]}